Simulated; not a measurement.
{"formula": "CsNdP4O12", "space_group": "P2_1", "property": "Pockels effect", "method": {"name": "r²SCAN perturbation theory for χ⁽²⁾, the Raman tensors, the Born charges and the vibrations at Γ, in a clamped cell at 0 K and at low optical frequency", "program": "Our DFT code, with our own scripts for combining those by Veithen, Gonze and Ghosez's formula", "known_error": "In our tests on ten bulk crystals with gaps over 1.5 eV in r²SCAN, a main entry was typically 16% from the measured one and 0.6 to 1.3 times it, but three or four times off against films of AlN and GaN, and other entries were rougher."}, "notes": ["r is in Voigt's notation, with x along a, y along b and z normal to both. Symmetry gives the entries that aren't listed, and all change sign in the inverted crystal.", "Each largest value is over all polarisations of the light and directions of the field. The field's sense, which isn't given, is the one that makes r positive, and its parts' signs follow that.", "A field E changes the refractive index n by −n³rE/2.", "The electrons' and the ions' parts are given for the six largest entries only.", "The tests that give the known error had no compound of Nd.", "The remaining notes are on the crystal's structure and ground state.", "A real form can lie above another if it is made at high pressure or temperature. DFT can also misrank two forms, as r²SCAN puts rutile above anatase, and hcp Co above bcc.", "Nd is calculated as trivalent, with its 4f electrons held in the core, so their moment and levels are left out. Its PAW file is pslibrary's, regenerated with an added f projector that was set by agreement with VASP.", "The gap in r²SCAN is usually too narrow, but the 4f levels that are left out, above all Pr's and Tb's, can really lie inside a wide gap, and make the real one narrower still."], "structure": {"cell": {"a": 7.165, "b": 9.234, "c": 8.832, "beta": 99.6}, "sites": [["Cs", "2a", 0.1704, 0.0002, 0.1759], ["Nd", "2a", 0.2989, 0.1646, 0.6973], ["P", "2a", 0.1453, 0.5369, 0.5427], ["P", "2a", 0.1927, 0.5919, 0.2267], ["P", "2a", 0.4164, 0.3915, 0.0699], ["P", "2a", 0.4405, 0.773, 0.6256], ["O", "2a", 0.0091, 0.1369, 0.8164], ["O", "2a", 0.0405, 0.1116, 0.4918], ["O", "2a", 0.1579, 0.4004, 0.632], ["O", "2a", 0.225, 0.4653, 0.1099], ["O", "2a", 0.2247, 0.5054, 0.3867], ["O", "2a", 0.2919, 0.6467, 0.6386], ["O", "2a", 0.3455, 0.702, 0.2335], ["O", "2a", 0.3466, 0.9157, 0.5937], ["O", "2a", 0.36, 0.3194, 0.9204], ["O", "2a", 0.4244, 0.9972, 0.9087], ["O", "2a", 0.4216, 0.2198, 0.4696], ["O", "2a", 0.4532, 0.2671, 0.198]], "relaxed_in": "r²SCAN", "starting_structure": "a calculated one from the Materials Project"}, "values": {"largest_r_pm_per_V": 1.36, "largest_n3r_pm_per_V": 5.17, "largest_n3r_over_the_permittivity_along_the_field_pm_per_V": 0.77, "of_the_largest_r": {"light_polarised": "at θ = 44° from z and φ = 83° from x", "field": "at θ = 11° from z and φ = 52° from x", "electrons_part_pm_per_V": 0.05, "ions_part_pm_per_V": 1.31, "clamped_permittivity_along_the_field": 6.79, "vibrations_that_give_most": [{"frequency_cm-1": 42, "part_pm_per_V": 0.65, "kinetic_energy": "76% on Cs and 12% on O"}]}, "of_the_largest_n3r_over_the_permittivity": {"light_polarised": "at θ = 43° from z and φ = 84° from x", "field": "at θ = 12° from z and φ = 94° from x", "refractive_index": 1.56, "r_pm_per_V": 1.35, "electrons_part_pm_per_V": 0.04, "ions_part_pm_per_V": 1.3, "clamped_permittivity_along_the_field": 6.66, "vibrations_that_give_most": [{"frequency_cm-1": 42, "part_pm_per_V": 0.59, "kinetic_energy": "76% on Cs and 12% on O"}]}, "r_pm_per_V": {"r43": -1.33, "r32": -0.71, "r22": 0.36, "r12": 0.19, "r63": -0.16, "r41": -0.16, "r61": -0.01, "r52": 0.0}, "electrons_parts_pm_per_V": {"r43": -0.07, "r32": -0.07, "r22": 0.31, "r12": 0.03, "r63": 0.0, "r41": 0.0}, "ions_parts_pm_per_V": {"r43": -1.26, "r32": -0.65, "r22": 0.05, "r12": 0.16, "r63": -0.16, "r41": -0.16}, "refractive_indices_for_light_polarised": {"along b": 1.559, "at θ = 16° from z and φ = 0° from x": 1.561, "at θ = 74° from z and φ = 180° from x": 1.566}}, "ground_state": {"method": "r²SCAN", "program": "our DFT code", "energy_above_hull_meV_per_atom": 7, "magnetic_order_without_4f_moments": "none"}, "notes_on_the_results": {"notes": ["The electrons' response keeps r²SCAN's own gap, which is about 6.1 eV on its k-mesh, though a mesh can miss the band edges. The cell is clamped, as above its acoustic resonances, so the part that a piezoelectric strain adds is left out.", "An assumed error of 0.06 eV/Å² in the force constants could change the largest r by about 0.19 pm/V.", "The product n³r is largest for about the same light and field as r.", "An assumed error of 0.06 eV/Å² in the force constants could change the r in the largest n³r over the permittivity by about 0.18 pm/V.", "The remaining notes are on the crystal's structure and ground state.", "The crystal lies 7 meV per atom above another structure of this formula, a measured one (COD 1541197) in space group P2_1/c."]}, "run_times": {"this_property": ["Our DFT code, r²SCAN DFPT Raman tensors and χ⁽²⁾ with their ground state (36 atoms, 12 k-points, 4×4×4 k-mesh for the field's response in a reduced basis): 22 min on 16 vCPUs (AMD EPYC).", "Our DFT code, r²SCAN DFPT Γ-point phonons, permittivity and Born charges with their ground state (36 atoms, 20 k-points): 41 min on 16 vCPUs (Intel Xeon).", "Together these used 17 vCPU-hours."]}}